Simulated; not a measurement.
{"formula": "TlAgRe2O8", "space_group": "C2/m", "property": "orbital make-up of the electronic states", "method": {"name": "r²SCAN+rVV10, with Löwdin's projections of the states", "program": "our DFT code", "known_error": "In our tests on 61 crystals, our DFT code and VASP agreed within 0.05 eV on a centre and 1 point on a share nine times in ten, but another choice of orbitals often changes a share by 10 to 60% of itself, and typically moves a centre by 0.1 eV, or by 0.3 for an early metal's d and 0.7 for a metal's p."}, "notes": ["Our DFT code projects the states on free atoms' orbitals, made orthogonal by Löwdin's method, and our own script averages over energy, so counts and shares are approximate.", "A shell's centre is the mean energy of the middle 80% of its filled states, over all its element's atoms, and its marks are the means around their 10% and 90% points. Its count includes its share of the bonds, so a formally empty shell has one too.", "What a shell has below the lowest energy that is counted, as in the 2s bands of N, O and F, is left out, so its count can be short.", "Energies are from the valence-band top, and states are counted down to −12 eV, or −17 for Tl 6s. A shell may have gaps between its marks, so its centre is a mean and needn't be a level. Weight in a distant band can pull a mark far out, and the centre too.", "The shares of the highest filled and the lowest empty state are means over any states that are degenerate with them. Those within 0.3 eV can differ, since a flatter band nearby can outweigh that state.", "The rest of the states lies in shells that aren't named, such as most elements' outer s, or in no orbital, as between the atoms. Most metals' empty p shells aren't projected on, so their neighbours' counts and shares take in part of that weight.", "These states are calculated without spin–orbit coupling, which would split Re 5d and Tl 6p.", "The remaining notes are on the crystal's structure and ground state.", "r²SCAN+rVV10 puts Cu's and Ag's filled d levels too high, so such a compound's gap is typically 0.8 to 1.5 eV too narrow, and can close."], "caution": "The crystal's structure or ground state is in some doubt; see the notes after the results.", "structure": {"cell": {"a": 10.422, "b": 5.68, "c": 6.978, "beta": 112.49}, "sites": [["Tl", "2a", 0, 0, 0], ["Ag", "2d", 0, 0.5, 0.5], ["Re", "4i", 0.2189, 0, 0.6881], ["O", "4i", 0.1593, 0, 0.4198], ["O", "4i", 0.3985, 0, 0.788], ["O", "8j", 0.1546, 0.2464, 0.7685]], "relaxed_in": "r²SCAN+rVV10", "starting_structure": "a calculated one from the Alexandria database"}, "values": {"filled_shells": {"Tl 6s": {"electrons_per_atom": 1.9, "centre_eV": -2.36, "lower_mark_eV": -5.7, "upper_mark_eV": -1.0}, "Tl 6p": {"electrons_per_atom": 0.4, "centre_eV": -4.32, "lower_mark_eV": -5.8, "upper_mark_eV": -1.9}, "Ag 4d": {"electrons_per_atom": 9.9, "centre_eV": -1.03, "lower_mark_eV": -2.9, "upper_mark_eV": -0.1}, "Re 5d": {"electrons_per_atom": 3.9, "centre_eV": -5.37, "lower_mark_eV": -6.0, "upper_mark_eV": -4.2}, "O 2p": {"electrons_per_atom": 4.7, "centre_eV": -3.22, "lower_mark_eV": -5.6, "upper_mark_eV": -1.4}}, "shares_within_0.3_eV_of_the_valence_band_top_percent": {"Ag 4d": 67, "O 2p": 27, "Re 5d": 3, "the rest": 3}, "shares_within_0.3_eV_of_the_conduction_band_bottom_percent": {"Re 5d": 47, "O 2p": 34, "Tl 6p": 3, "the rest": 15}, "shares_of_the_highest_filled_state_percent": {"Ag 4d": 67, "O 2p": 28, "Re 5d": 2, "the rest": 3}, "shares_of_the_lowest_empty_state_percent": {"Re 5d": 45, "O 2p": 30, "Tl 6p": 5, "the rest": 19}}, "ground_state": {"method": "r²SCAN+rVV10", "program": "our DFT code", "energy_above_hull_meV_per_atom": 44, "magnetic_order": "none"}, "notes_on_the_results": {"notes": ["The remaining notes are on the crystal's structure and ground state.", "The crystal's relaxation moved far from the starting structure.", "The crystal's strongest bonds, judged by their lengths, formed layers before its relaxation, and now form a three-dimensional network."]}, "run_times": {"this_property": ["Our DFT code, r²SCAN+rVV10 single point with density of states (12 atoms, 100 k-points, 1,296-point k-mesh for the density of states): 36 s on 16 vCPUs (Intel Xeon)."]}}